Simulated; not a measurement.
{"formula": "TaV2Te6", "space_group": "C2/m", "property": "Bader charges", "method": {"name": "r²SCAN+rVV10, with Bader's analysis of the density", "program": "our DFT code", "known_error": "In our tests on over 100 crystals, our DFT code's and VASP's mean charges of an element differed by 0.01 e in the median, and by about 0.3 e at most, in perchlorates, where our DFT code's match a calculation with all the electrons."}, "notes": ["A Bader charge is not an oxidation state: in a salt it's usually smaller, and in an alloy it also counts how the atoms share the space.", "Our own script averages the atoms' charges, and gives any maximum of the density on a bond between two like atoms of a non-metal or metalloid to those atoms.", "Electrons between the atoms, as in an electride, count as an atom's unless the density has a maximum there.", "The values leave out spin–orbit coupling.", "The remaining notes are on the crystal's structure and ground state.", "r²SCAN+rVV10 can give a metal moments that are too large, or that the real one lacks, and can choose the wrong order."], "caution": "The crystal's structure or ground state is in some doubt; see the notes after the results.", "structure": {"cell": {"a": 14.042, "b": 3.764, "c": 10.917, "beta": 120.84}, "sites": [["Ta", "2a", 0, 0, 0], ["V", "4i", 0.3281, 0, 0.6535], ["Te", "4i", 0.0056, 0, 0.2559], ["Te", "4i", 0.3327, 0, 0.4139], ["Te", "4i", 0.3305, 0, 0.9107]], "relaxed_in": "r²SCAN+rVV10", "starting_structure": "a calculated one from the Alexandria database"}, "values": {"mean_charges_e": {"Ta": 1.39, "V": 1.14, "Te": -0.61}, "mean_basin_volumes_Å3": {"Ta": 15.6, "V": 11.6, "Te": 34.8}}, "ground_state": {"method": "r²SCAN+rVV10", "program": "our DFT code", "energy_above_hull_meV_per_atom": 62, "magnetic_order": "ferromagnetic", "kind_of_order_is_decided_in_this_method": false}, "notes_on_the_results": {"notes": ["The remaining notes are on the crystal's structure and ground state.", "Another structure of this formula, one from OQMD in space group C2/m too but with its atoms arranged differently, lies 5 meV per atom below the crystal.", "The magnetic order is undecided, since the lowest states are too close to rank with confidence.", "Spin–orbit coupling takes the ground state's density of states at the Fermi level from 0.28 to 0.23 per eV per atom."]}, "run_times": {"this_property": ["Our DFT code, r²SCAN+rVV10 single point with Bader charges (9 atoms, 450 k-points, spin-polarised): 37 s on 16 vCPUs (AMD EPYC)."]}}